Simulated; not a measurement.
{"formula": "BaMnRhO6", "space_group": "P312", "property": "relaxed structure and formation energy", "method": {"name": "r²SCAN", "program": "dft", "known_error": "On oxides and halides in our tests, it missed measured formation enthalpies by 0.07 eV per atom and volumes by 1% on average. Its competing phases and elements may have used any of our builds. Put on one zero, their energies agreed within 0.13 meV per atom in nine of ten, but about one magnetic run in fifty ended in another state."}, "notes": ["A learned potential took the relaxation's first steps, and DFT finished it. No distortion of lower symmetry was looked for, except any that an order of spins or orbitals brings, so the crystal may be unstable against one.", "The hull is built from a list of measured and predicted phases of these elements, in the same method. Most of those were relaxed by a learned potential and then loosely by DFT, which in a few left the potential's cell as it was.", "In our tests the cohesive energies of 22 transition metals missed by 0.4 eV per atom on average, and a compound carries its elements' errors in proportion.", "Our list of phases has no other structure of this formula, so none was compared.", "The calculation leaves out spin–orbit coupling, which is strong on Rh, and can change or remove the moments, and with them the order and any gap.", "r²SCAN can choose the wrong magnetic order, or give one to a crystal that really has none."], "caution": "Some of these results are doubtful; see the notes after them.", "values": {"formation_energy_eV_per_atom": -1.698, "energy_above_hull_meV_per_atom": 92, "cohesive_energy_eV_per_atom": 4.78, "band_gap_eV": 0.07, "gap_is_direct": false, "least_direct_gap_eV": 0.41, "density_g_per_cm3": 5.07, "volume_Å3_per_atom": 14.23, "magnetic_order": "ferrimagnetic", "kind_of_order_is_decided_in_this_method": true, "net_moment_μB_per_formula_unit": 0.0, "dimensions_of_bonding": 3, "is_polar": false, "nearest_neighbours_Å": {"Mn–O": 1.87, "Rh–O": 1.92, "Ba–O": 2.66}, "neighbours": {"Ba": "6 O at 2.66 Å [BaO₆ octahedron, angles 79 to 102°]", "Mn": "6 O at 1.87 Å [MnO₆ octahedron, angles 80 to 98°]", "Rh": "6 O at 1.92 Å [RhO₆ octahedron, angles 78 to 98°]", "O": "1 Mn at 1.87 Å, 1 Rh at 1.92 Å (Mn–O–Rh 101°) and 1 Ba at 2.66 Å"}, "shortest_distances_of_other_pairs_Å": {"Mn–Rh": 2.94}, "lowest_mixture_of_other_formulas": [{"formula": "BaMnO4", "space_group": "Pnma", "share_of_atoms": 0.667, "formation_energy_eV_per_atom": -2.207, "structure_is_from": "the Materials Project"}, {"formula": "RhO2", "space_group": "P4_2/mnm", "share_of_atoms": 0.333, "formation_energy_eV_per_atom": -0.956, "structure_is_from": "the Materials Project"}], "energy_above_that_mixture_meV_per_atom": 92}, "structure": {"cell": {"a": 5.087, "c": 5.715}, "sites": [["Ba", "1a", 0, 0, 0], ["Mn", "1d", "1/3", "2/3", 0.5], ["Rh", "1f", "2/3", "1/3", 0.5], ["O", "6l", 0.0072, 0.3888, 0.6843]], "relaxed_in": "r²SCAN", "before_relaxation": {"source": "a calculated one from the Alexandria database", "space_group": "P312", "cell": {"a": 5.189, "c": 5.779}, "sites": [["Ba", "1a", 0, 0, 0], ["Mn", "1d", "1/3", "2/3", 0.5], ["Rh", "1f", "2/3", "1/3", 0.5], ["O", "6l", 0.0051, 0.3876, 0.6871]]}}, "notes_on_the_results": {"notes": ["Through its 6 O, Ba shares corners with 6 Mn and 6 Rh. Through its 6 O, Mn shares edges with 3 Rh, and corners with 6 Ba. Through its 6 O, Rh shares edges with 3 Mn, and corners with 6 Ba.", "The formation energy is relative to bcc Ba, antiferromagnetic δ-Mn (lower in r²SCAN than its usual form), fcc Rh and O₂ molecules.", "The band gap is indirect, from a point near k = (0.67, −0.33, 0.1) to Γ. Both edges of the gap belong to the spin of the positive moments. The least direct gap within one spin lies at a point near k = (0.67, −0.33, 0.1). Here k is in the reciprocal axes of the conventional cell.", "Without a U, the gap in r²SCAN of a compound with moments on an open d shell can be several times too narrow."]}, "run_times": {"relaxation_and_ground_state": ["The learned potential PET-OMat, first guess at the structure, which DFT may not use (9 atoms): 8 s on 4 vCPUs (Intel Xeon).", "r²SCAN single point, 10 runs: from 11 s (9 atoms, 294 k-points, light settings) to 29 s (9 atoms, 8×8×8 k-mesh, spin-polarised) on 4 vCPUs (AMD EPYC), summing to 3.0 min.", "r²SCAN single point, 10 runs (spin-polarised): from 10 s (18 atoms, 147 k-points, light settings) to 17 s (18 atoms, 162 k-points, light settings) on 16 vCPUs (AMD EPYC), summing to 2.3 min.", "r²SCAN relaxation, 5 runs: from 12 s (9 atoms, 180 k-points, spin-polarised, 6 steps) to 17 s (9 atoms, 448 k-points, spin-polarised, 6 steps) on 16 vCPUs (AMD EPYC), summing to 69 s.", "r²SCAN single point with band energies (9 atoms, 8×8×8 k-mesh, bands at 147 k-points, spin-polarised): 23 s on 16 vCPUs (AMD EPYC).", "r²SCAN single point with band energies (9 atoms, 8×8×8 k-mesh, bands at 11 k-points, spin-polarised): 29 s on 4 vCPUs (AMD EPYC).", "Together these used 76 vCPU-minutes."]}}